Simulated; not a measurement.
{"material": "amorphous SiO₂/largely crystalline HfO₂ with an oxide layer of 50% Li and 50% Ti", "family": "dipole layers between amorphous silica and largely crystalline hafnia", "design": {"dopant": "Li", "codopant": "Ti", "share": 50}, "added_cations_1e14_per_cm2": {"Li": 3.63, "Ti": 3.63}, "method": "Learned potentials made this structure. NEP89 quenched the two films, and PET-MAD relaxed them, and then, with every mass set to 25 u, melted the middle of the stack at 5000 K, held it at 3200 K for 4.5 ps, cooled it to 1400 K in 9 ps and then to 100 K, and relaxed it. r²SCAN at 500 eV (PAW, Γ point, dipole correction) then relaxed it for up to 12 steps, towards 0.12 eV/Å. Atoms tagged 0 stayed where the potentials put them, and those tagged 2 moved as one body. The undoped stacks' and crystalline oxides' values were calculated beforehand in the DFT code, with the same PAW files. A threshold shift is the vacuum step of a blank, which is the same stack with a layer of HfO₂, less this stack's.", "check_against_measurements": "This method missed its check: for six elements, differences between mean shifts were 0.32 V off, where 0.25 was allowed and predicting no change gives 0.44. That supports a large change's direction, and not its size. The other quantities are unchecked. No measured shift was compared for Li. Measured with Ti alone, in other stacks: about +0.25 V for 1 nm of its oxide (Maeng et al., Applied Physics Letters 96, 082905, 2010).", "limits": "There is no silicon channel, gate metal or fixed charge, and the layer was put at the interface by hand. The potentials have no explicit long-range electrostatics. PET-MAD's energies favour large dipoles more than r²SCAN's do, so it probably exaggerates differences between layers. The slab's free faces can set its gap. The melt's height is fixed by an assumed volume for each oxide, which the added thickness mostly repeats.", "note": "This is one small glass. Its step scatters from glass to glass by 0.6 to 1.2 V, depending on the layer, so only the mean of many is a prediction. A state's shares are as the DFT code divides it among the atoms, and another division would give other shares.", "zero_of_the_shifts": "The blank only adds HfO₂ to HfO₂, which should shift nothing, yet its vacuum step lies 0.26 ± 0.05 V from that of the stack with no layer, for an unknown cause. So the zero of these shifts is unsure by about that much, and those from the blank were mostly more negative than the measured ones.", "threshold_shift_of_all_cells_V": {"mean": -0.652, "standard_error": 0.075, "cells": 128, "mean_from_the_stack_with_no_layer": -0.387}, "r2SCAN": {"vacuum_step_hafnia_less_silica_eV": -1.265, "slab_gap_eV": 3.404, "highest_filled_state_shares": {"Si": 0.05, "O": 0.92, "Hf": 0.0, "Ti": 0.0, "Li": 0.03}, "lowest_empty_state_shares": {"Si": 0.0, "O": 0.21, "Hf": 0.03, "Ti": 0.76, "Li": 0.0}, "threshold_shift_V": -0.14, "largest_force_left_eV_per_angstrom": 0.069, "dopants": {"Li": {"effective_coordination_number": 3.23, "oxygen_bond_angstrom": 2.007, "share_of_its_oxygens_on_Si": 0.23, "share_of_its_oxygens_on_Hf": 0.69}, "Ti": {"effective_coordination_number": 3.93, "oxygen_bond_angstrom": 1.856, "share_of_its_oxygens_on_Si": 0.07, "share_of_its_oxygens_on_Hf": 0.71}}, "Si_O_Si_bridges": 47, "oxygens_on_one_Si": 2, "O_O_bonds": 0}, "structure_from_the_learned_potentials": {"cell_angstrom": [10.5, 10.5, 28.0], "elements": "Si O Si O O Si Si O Si O O O O Si O Si O O O O Si O Si O O Si Si Si O O O O Si O O Si O O O Si O O O Si O Si O O O O O O O Si Si O O O O O O O Si Si Si O Si O O Si O O O Hf O O O Hf Hf O Hf O O O O O O O O O O Hf O O O Hf O O O Hf O O O O O Hf O O O Hf O Hf O Hf Hf O Hf O O O O O Hf Hf O Hf Hf O O O Hf O Hf Hf O O Hf O O O Hf O Hf Hf Ti O Ti Li O O Li Ti Ti O O O O O O Li O Li", "tags": "000011000110111111111010000111101010110101001101010011001110000000001100122111212212122122211111112122112221221221221211122211112212211221222111111111111111111111", "positions_angstrom": [[4.75, 7.036, 8.542], [2.42, 5.132, 5.796], [0.911, 1.338, 6.061], [9.968, 1.146, 5.292], [8.411, 0.662, 11.865], [7.331, 5.662, 9.171], [4.015, 5.354, 6.173], [6.361, 6.863, 8.752], [9.177, 10.267, 5.725], [10.29, 8.069, 9.822], [5.719, 0.631, 11.715], [8.077, 5.046, 7.894], [2.096, 3.82, 12.468], [4.308, 0.656, 10.924], [6.396, 4.599, 9.97], [0.201, 8.168, 11.392], [3.103, 4.378, 10.119], [9.815, 7.071, 12.219], [4.547, 0.74, 9.318], [2.146, 8.813, 9.232], [1.692, 4.651, 9.346], [4.184, 5.686, 7.782], [2.982, 8.435, 10.559], [8.884, 2.545, 8.006], [4.571, 6.675, 5.385], [6.017, 2.934, 6.148], [1.333, 4.062, 6.389], [7.093, 1.342, 11.264], [1.837, 7.806, 11.623], [7.277, 5.376, 12.411], [3.561, 9.758, 11.276], [9.097, 10.41, 7.365], [0.516, 3.54, 11.965], [2.568, 8.235, 5.404], [3.508, 1.982, 11.353], [8.727, 3.839, 7.033], [7.449, 7.941, 12.27], [7.067, 1.261, 9.628], [7.56, 3.459, 5.944], [8.254, 6.623, 11.808], [10.188, 4.301, 6.396], [7.161, 2.892, 11.747], [1.618, 2.688, 5.555], [0.97, 7.788, 8.757], [1.431, 6.233, 8.978], [9.959, 0.645, 11.364], [4.386, 8.223, 7.481], [0.333, 1.886, 11.877], [6.209, 0.022, 7.4], [9.874, 0.686, 9.754], [0.701, 8.116, 7.223], [10.209, 9.089, 5.204], [0.547, 4.088, 10.367], [3.391, 3.598, 11.519], [6.171, 10.5, 5.77], [0.667, 1.459, 7.66], [8.377, 6.254, 10.244], [4.861, 4.281, 15.168], [4.119, 7.392, 10.024], [5.818, 1.536, 5.309], [7.659, 10.104, 5.194], [1.819, 3.884, 7.911], [4.148, 8.184, 5.859], [5.887, 1.155, 8.51], [1.2, 8.951, 5.918], [4.926, 4.071, 5.756], [9.696, 1.158, 8.251], [5.078, 9.391, 5.269], [9.929, 4.163, 12.905], [6.368, 4.281, 11.552], [1.77, 10.483, 5.93], [5.759, 2.565, 7.719], [4.111, 4.263, 18.974], [4.292, 2.45, 22.381], [0.291, 9.454, 20.793], [8.932, 9.45, 17.13], [8.435, 7.688, 15.424], [5.085, 9.396, 18.763], [6.958, 7.7, 21.278], [9.449, 0.835, 18.685], [4.294, 5.949, 22.38], [3.148, 0.701, 22.803], [6.547, 0.693, 19.148], [5.591, 7.699, 22.751], [9.413, 3.813, 18.313], [0.294, 5.952, 20.793], [5.542, 9.453, 20.794], [1.122, 5.688, 16.976], [0.339, 4.2, 22.748], [8.068, 2.45, 20.99], [8.07, 5.951, 20.988], [2.658, 4.269, 17.544], [6.688, 4.187, 19.109], [6.631, 7.67, 19.161], [3.536, 9.264, 17.235], [5.024, 6.103, 18.763], [6.557, 2.549, 17.014], [1.488, 0.6, 19.08], [8.398, 4.201, 22.801], [0.005, 6.013, 18.645], [5.539, 2.452, 20.794], [3.15, 7.701, 22.802], [8.932, 6.004, 17.32], [1.315, 7.677, 18.764], [0.288, 2.449, 20.79], [9.543, 2.449, 22.377], [3.147, 4.201, 22.805], [5.946, 7.362, 14.654], [5.589, 4.199, 22.75], [9.546, 9.45, 22.381], [6.264, 9.858, 14.218], [9.543, 5.949, 22.378], [0.342, 0.702, 22.75], [7.735, 4.29, 17.374], [1.707, 4.201, 21.277], [2.82, 9.451, 20.991], [2.777, 0.779, 17.242], [5.542, 5.95, 20.793], [6.132, 9.023, 17.025], [9.339, 7.791, 18.96], [1.392, 4.256, 19.152], [8.4, 0.702, 22.805], [4.294, 9.451, 22.38], [6.957, 0.701, 21.279], [3.575, 6.107, 17.205], [10.458, 9.554, 18.636], [7.839, 7.743, 17.524], [1.417, 2.44, 17.112], [2.817, 2.451, 20.992], [2.821, 5.95, 20.991], [5.332, 2.416, 18.708], [5.59, 0.702, 22.752], [1.706, 0.7, 21.276], [2.178, 7.64, 16.72], [6.472, 2.218, 14.276], [8.069, 9.451, 20.997], [1.708, 7.7, 21.276], [4.095, 7.742, 19.248], [8.4, 7.698, 22.804], [0.341, 7.702, 22.749], [6.956, 4.2, 21.276], [0.644, 7.618, 15.238], [4.814, 9.17, 15.438], [0.19, 2.339, 18.715], [5.325, 2.398, 15.434], [3.88, 2.616, 17.147], [9.913, 8.981, 15.536], [7.834, 0.568, 17.785], [7.645, 4.676, 15.296], [4.169, 0.675, 15.564], [8.273, 3.637, 13.595], [6.084, 5.605, 15.224], [7.484, 8.639, 13.98], [9.12, 9.707, 14.167], [0.094, 9.718, 11.834], [6.347, 5.981, 17.106], [4.828, 4.182, 12.065], [0.991, 9.671, 16.804], [4.084, 0.73, 18.765], [9.874, 6.076, 15.454], [3.236, 8.029, 15.002], [1.972, 7.573, 13.739]]}, "structure_after_r2SCAN": {"cell_angstrom": [10.5, 10.5, 28.0], "elements": "Si O Si O O Si Si O Si O O O O Si O Si O O O O Si O Si O O Si Si Si O O O O Si O O Si O O O Si O O O Si O Si O O O O O O O Si Si O O O O O O O Si Si Si O Si O O Si O O O Hf O O O Hf Hf O Hf O O O O O O O O O O Hf O O O Hf O O O Hf O O O O O Hf O O O Hf O Hf O Hf Hf O Hf O O O O O Hf Hf O Hf Hf O O O Hf O Hf Hf O O Hf O O O Hf O Hf Hf Ti O Ti Li O O Li Ti Ti O O O O O O Li O Li", "tags": "000011000110111111111010000111101010110101001101010011001110000000001100122111212212122122211111112122112221221221221211122211112212211221222111111111111111111111", "positions_angstrom": [[4.75, 7.036, 8.542], [2.42, 5.132, 5.796], [0.911, 1.338, 6.061], [9.968, 1.146, 5.292], [8.412, 0.658, 11.86], [7.332, 5.659, 9.177], [4.015, 5.354, 6.173], [6.361, 6.863, 8.752], [9.177, 10.267, 5.725], [10.294, 8.06, 9.822], [5.711, 0.633, 11.719], [8.077, 5.046, 7.894], [2.075, 3.822, 12.446], [4.305, 0.667, 10.917], [6.393, 4.61, 9.985], [0.222, 8.152, 11.39], [3.106, 4.391, 10.115], [9.877, 7.021, 12.208], [4.544, 0.748, 9.312], [2.145, 8.819, 9.22], [1.697, 4.653, 9.337], [4.184, 5.686, 7.782], [2.987, 8.446, 10.543], [8.884, 2.545, 8.006], [4.571, 6.675, 5.385], [6.017, 2.934, 6.148], [1.333, 4.062, 6.389], [7.09, 1.34, 11.262], [1.86, 7.804, 11.609], [7.264, 5.388, 12.423], [3.554, 9.771, 11.261], [9.097, 10.41, 7.365], [0.503, 3.526, 11.928], [2.568, 8.235, 5.404], [3.501, 1.99, 11.344], [8.727, 3.839, 7.033], [7.565, 7.947, 12.277], [7.064, 1.255, 9.629], [7.56, 3.459, 5.944], [8.302, 6.586, 11.818], [10.188, 4.301, 6.396], [7.136, 2.887, 11.741], [1.618, 2.688, 5.555], [0.97, 7.788, 8.757], [1.435, 6.234, 8.974], [9.961, 0.634, 11.358], [4.386, 8.223, 7.481], [0.345, 1.869, 11.873], [6.209, 0.022, 7.4], [9.87, 0.689, 9.752], [0.701, 8.116, 7.223], [10.209, 9.089, 5.204], [0.548, 4.064, 10.333], [3.383, 3.605, 11.511], [6.171, 10.5, 5.77], [0.667, 1.459, 7.66], [8.392, 6.23, 10.248], [5.16, 4.301, 15.143], [4.123, 7.4, 10.019], [5.818, 1.536, 5.309], [7.659, 10.104, 5.194], [1.819, 3.884, 7.911], [4.148, 8.184, 5.859], [5.887, 1.155, 8.51], [1.2, 8.951, 5.918], [4.926, 4.071, 5.756], [9.696, 1.158, 8.251], [5.078, 9.391, 5.269], [9.889, 4.157, 12.828], [6.363, 4.287, 11.566], [1.77, 10.483, 5.93], [5.759, 2.565, 7.719], [4.344, 4.287, 18.967], [4.532, 2.481, 22.368], [0.532, 9.485, 20.779], [9.175, 9.488, 17.122], [8.663, 7.724, 15.423], [5.315, 9.421, 18.752], [7.198, 7.731, 21.265], [9.7, 0.867, 18.678], [4.535, 5.98, 22.366], [3.389, 0.732, 22.789], [6.789, 0.731, 19.134], [5.831, 7.73, 22.737], [9.652, 3.799, 18.255], [0.534, 5.983, 20.779], [5.782, 9.484, 20.781], [1.367, 5.716, 16.961], [0.579, 4.231, 22.734], [8.308, 2.481, 20.976], [8.31, 5.982, 20.974], [2.912, 4.294, 17.531], [6.933, 4.225, 19.096], [6.874, 7.691, 19.15], [3.778, 9.288, 17.22], [5.269, 6.129, 18.747], [6.815, 2.574, 17.008], [1.741, 0.628, 19.061], [8.638, 4.232, 22.787], [0.266, 6.052, 18.63], [5.78, 2.483, 20.78], [3.39, 7.732, 22.788], [9.169, 6.035, 17.349], [1.566, 7.711, 18.735], [0.529, 2.48, 20.776], [9.784, 2.48, 22.364], [3.388, 4.232, 22.792], [6.184, 7.41, 14.678], [5.83, 4.23, 22.736], [9.786, 9.48, 22.367], [6.508, 9.901, 14.235], [9.783, 5.98, 22.364], [0.582, 0.732, 22.736], [7.98, 4.314, 17.361], [1.947, 4.232, 21.263], [3.06, 9.482, 20.977], [3.028, 0.814, 17.221], [5.782, 5.981, 20.78], [6.374, 9.049, 17.024], [9.592, 7.838, 18.957], [1.63, 4.289, 19.136], [8.64, 0.733, 22.791], [4.534, 9.482, 22.366], [7.197, 0.732, 21.266], [3.828, 6.133, 17.188], [10.71, 9.589, 18.616], [8.091, 7.782, 17.529], [1.682, 2.462, 17.109], [3.057, 2.482, 20.978], [3.061, 5.98, 20.977], [5.582, 2.441, 18.694], [5.83, 0.733, 22.738], [1.947, 0.731, 21.262], [2.419, 7.655, 16.694], [6.794, 2.235, 14.315], [8.309, 9.482, 20.983], [1.949, 7.732, 21.263], [4.341, 7.764, 19.24], [8.64, 7.729, 22.791], [0.581, 7.733, 22.735], [7.196, 4.232, 21.263], [0.857, 7.632, 15.217], [5.055, 9.186, 15.439], [0.443, 2.365, 18.703], [5.59, 2.413, 15.434], [4.156, 2.657, 17.106], [10.143, 9.005, 15.525], [8.081, 0.621, 17.775], [7.935, 4.73, 15.29], [4.437, 0.703, 15.553], [8.33, 3.478, 13.654], [6.364, 5.641, 15.202], [7.704, 8.669, 13.978], [9.352, 9.725, 14.143], [0.108, 9.707, 11.802], [6.593, 5.998, 17.083], [4.817, 4.184, 12.068], [1.233, 9.699, 16.775], [4.326, 0.769, 18.741], [10.018, 6.107, 15.445], [3.459, 8.062, 14.978], [2.149, 7.616, 13.737]]}, "run_times": ["melt and quench of 2 cells with the learned potential PET-MAD, 64 runs (162 atoms): 2,114 to 5,623 s each on 4 vCPUs (AMD EPYC, Intel Xeon).", "r²SCAN relaxation, 128 runs (162 atoms): 72 to 1,006 s each on 16 vCPUs (AMD EPYC, Intel Xeon).", "HSE06 single point, 4 runs (162 atoms): 407 to 1,090 s each on 16 vCPUs (AMD EPYC, Intel Xeon)."]}